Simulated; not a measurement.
{"property": "XPS core-level shifts at a defect", "host": "β-Si₃N₄", "formula": "Si3N4", "space_group": "P6_3/m", "defect": "Ge on a site of Si next to a vacancy of N", "symbol": "Ge_Si–v_N(+3)", "charge": 3, "series": ["Core-level shifts of Ge in β-Si₃N₄", "Core-level shifts of the host's atoms around a guest on a site of Si next to a vacancy of N in β-Si₃N₄"], "method": "Every value is calculated by DFT, and not measured, in the plane-wave PAW program VASP 6.6.1. The cell has 168 sites, on a lattice from r²SCAN in our DFT code, with one mean-value k-point, a cutoff of 410 eV, a finer grid for the density than usual and the PAW files Ge_d_GW, N and Si_GW. The start is the lowest state of this charge in an earlier search of many sites, shapes and spins, in r²SCAN and HSE06. Its relaxation is in the meta-GGA r²SCAN, as a closed shell. That state's bonds, charges and core levels are used to choose at most three atoms, within 5.5 Å of the defect. On that structure, r²SCAN, the screened hybrid HSE06 and the GGA PBEsol give each one's binding energy as the difference of two total energies (ΔSCF), without and with a whole core hole. Its electron leaves the cell, the valence electrons relax, and the atoms and the other core electrons are held. The hole has no spin, and there is no spin–orbit coupling. Such an energy holds a constant of the PAW file, so only its shift is given, from a reference in the same supercell. Our own code aligns each cell with the perfect one by its far atoms' core levels, and takes out the potential of a charged defect's images, as Kumagai and Oba's point charges (Phys. Rev. B 89, 195205) in the crystal's calculated static permittivity. Bader charges are from critic2, with the smooth valence density summed in the whole density's basins, so they can differ from all-electron ones. The warm-ups start from neutral atoms' density, which in a charged cell draws a harmless warning from VASP's mixer (BRMIX).", "definitions": "A positive shift is to a higher binding energy. It's that between two peaks of one sample, with one Fermi level, in the limit of few defects. A defect that moves the Fermi level also moves all the peaks together, which isn't counted. A charged defect's own potential is counted, with no screening by free carriers or by a nearby defect of the other sign. The initial-state part is from the Kohn–Sham core level in the ground state, and the screening part is the rest, which is negative where the electrons screen the hole better than at the reference. The final state is the one that an SCF with a closed shell reached, and there are no satellites, widths or intensities. Few atoms lie beside a dilute defect, so a shift doesn't show that its peak could be seen. A small v is a vacancy.", "lab_check": "This method missed its lab check, whose mark was a mean miss of 25%. On 36 shifts of a host's atom with one or two known bonds changed, r²SCAN's mean miss was 0.63 eV, or 56% of the measured shifts' mean size (59% in HSE06 and 52% in PBEsol). Of the 34 that were measured at 0.3 eV or more, it gave 33 the right sign and 1 almost no shift, but it gave the smaller shift of Si–H in silicon the wrong sign. All are lines of O, C, Si, Ge or As, so no metal's line was checked, and none was measured at a lone defect in a bulk crystal. They are of the same bond at a surface, at an interface or in a film, where its strain, screening and charge differ. Our shift was too large in 13 of the 14 where our defect was charged (mostly O–H), and too small in 15 of the 22 where it was neutral. On 6 shifts between two forms of a guest, mostly in heavily doped or implanted samples, r²SCAN's mean miss was 2.55 eV (89%), with every sign right. Most of that miss is from two shifts in SiO₂ between forms of opposite charge, which it made about 2.5 times too large.", "known_error": "In our tests in r²SCAN, a cell about twice as large moved 35 shifts at 16 charged defects by a mean 0.02 eV (1.5% of their mean size) and at most 0.08, and 12 shifts at 6 neutral ones by a mean 0.04 eV (6%) and at most 0.15, at a deep defect in silicon. A cutoff of 600 eV with harder PAW files for the light elements moved 20 shifts by a mean 0.01 eV (0.7%). Like atoms' core levels in the perfect cells differ by up to 0.04 eV, and mostly by under 0.01, so a shift of under 0.1 eV means little. Searching 61 defects again, with three times the random moves, found a lower state at 7 of their 183 stable charges (4%).", "notes": ["In our tests on a few gas molecules, the frozen core of this PAW file for Si made Si 2p shifts about 10% larger than all-electron ΔSCF's in PySCF with bonds to F or Cl, and about 20% with bonds to O."], "lines": [{"line": "Ge 2p", "atom": "Ge1", "which": "the defect's own Ge", "neighbours_in_r²SCAN": "3 N at 1.75 to 1.76 Å", "Bader_charge_in_r²SCAN_e": 2.02, "against": "the line of Ge_Si(0) in the same crystal", "shift_eV": {"r²SCAN": 2.25, "HSE06": 2.41, "PBEsol": 2.16}, "agreement_between_methods": "The three methods agree on the sign. They span 0.25 eV, or 11% of their mean size.", "parts_in_r²SCAN_eV": {"initial_state": 2.42, "screening": -0.17}, "alignment_and_images_included_in_r²SCAN_eV": 1.22, "reference_sites_in_r²SCAN": [{"neighbours": "4 N at 1.82 Å", "Bader_charge_e": 2.19}]}, {"line": "N 1s", "atom": "N2", "which": "the N whose bonds the defect changes most, or one of several such, which is on or near a site of its own, 1.8 Å from the nearest part of the defect", "neighbours_in_r²SCAN": "1 Ge at 1.75 Å and 2 Si at 1.76 Å", "Bader_charge_in_r²SCAN_e": -1.99, "against": "the line of N on the same kind of site in the perfect crystal", "shift_eV": {"r²SCAN": 2.14, "HSE06": 2.19, "PBEsol": 2.09}, "shift_from_the_mean_line_of_all_its_sites_eV": {"r²SCAN": 2.25, "HSE06": 2.29, "PBEsol": 2.19}, "agreement_between_methods": "The three methods agree on the sign. They span 0.10 eV, or 5% of their mean size.", "parts_in_r²SCAN_eV": {"initial_state": 2.49, "screening": -0.35}, "alignment_and_images_included_in_r²SCAN_eV": 1.19, "reference_sites_in_r²SCAN": [{"is_this_atom's": true, "share": 0.75, "neighbours": "3 Si at 1.73 to 1.74 Å", "Bader_charge_e": -2.33, "shift_from_the_mean_eV": 0.1}, {"share": 0.25, "neighbours": "3 Si at 1.73 Å", "Bader_charge_e": -2.33, "shift_from_the_mean_eV": -0.3}]}, {"line": "Si 2p", "atom": "Si5", "which": "the Si whose bonds the defect changes most, or one of several such, which is on or near a site of its own, 2.4 Å from the nearest part of the defect", "neighbours_in_r²SCAN": "3 N at 1.66 Å", "Bader_charge_in_r²SCAN_e": 2.98, "against": "the line of Si in the perfect crystal", "shift_eV": {"r²SCAN": 2.09, "HSE06": 2.24, "PBEsol": 2.03}, "agreement_between_methods": "The three methods agree on the sign. They span 0.21 eV, or 10% of their mean size.", "parts_in_r²SCAN_eV": {"initial_state": 2.21, "screening": -0.12}, "alignment_and_images_included_in_r²SCAN_eV": 1.15, "reference_sites_in_r²SCAN": [{"neighbours": "4 N at 1.73 to 1.74 Å", "Bader_charge_e": 3.11}]}], "structure_in_r²SCAN": {"shape": "One Ge lies 0.68 Å from a 4-fold site of Si, with 3 N at 1.75 to 1.76 Å. A 3-fold site of N is empty, 2.41 Å from the Ge. The empty site of N is of kind 2 of 2, which has 3 Si at 1.73 Å in the perfect crystal.", "largest_force_eV_per_Å": 0.02, "triplet_above_the_closed_shell_at_this_structure_and_k_point_eV": 3.03, "nearest_and_most_shifted_atoms": {"columns": "atom, x, y and z (Å from the defect's middle), Bader charge (e), and initial-state shift (eV; Ge 2p, N 1s and Si 2p) from its own site in the perfect crystal, or for one of the defect's own atoms from its reference", "rows": ["Ge1 1.103 0.482 -0.001 +2.02 +2.42", "N2 0.252 2.015 -0.002 -1.99 +2.49", "N3 1.423 -0.282 -1.550 -2.00 +2.20", "N4 1.423 -0.281 1.550 -2.00 +2.20", "Si5 -1.361 -2.886 -0.001 +2.98 +2.21", "Si6 -3.058 0.953 0.001 +2.98 +2.20", "N7 3.694 -0.444 0.001 -2.32 +1.66", "N8 -1.105 -0.479 2.761 -2.32 +1.66", "N9 -1.103 -0.480 -2.761 -2.32 +1.66", "N10 0.295 -2.945 -0.001 -2.31 +2.29", "N11 -3.936 -0.453 0.002 -2.31 +2.22", "Si12 3.008 -1.031 -1.499 +3.12 +1.37", "Si13 3.007 -1.030 1.501 +3.12 +1.37", "N14 -2.131 -2.778 1.467 -2.32 +1.98", "N15 -2.131 -2.778 -1.469 -2.32 +1.98", "N16 -2.582 1.564 -1.469 -2.32 +1.99"]}, "references": {"Ge_Si(0)": "One Ge lies on a 4-fold site of Si, with 4 N at 1.82 Å."}, "primitive_cell_Å": ["0.0000 0.0000 -2.9061", "3.8027 -6.5865 0.0000", "-7.6055 0.0000 0.0000"], "supercell_matrix": [[0, 2, 1], [0, 1, -1], [-4, -1, 0]], "nearest_image_Å": 13.2}, "run_times": ["r²SCAN relaxation in VASP, with core levels and a triplet's single point, 2 runs (167 to 168 atoms): 635 to 1,143 s each on 16 vCPUs (AMD EPYC, Intel Xeon).", "r²SCAN relaxation of the perfect cell in VASP, with core levels (168 atoms): 312 s on 16 vCPUs (AMD EPYC).", "r²SCAN single point in VASP, and its Bader charges in critic2, 3 runs (167 to 168 atoms): 309 to 428 s each on 16 vCPUs (AMD EPYC, Intel Xeon).", "r²SCAN single points without a core hole and with each, in VASP, from a semilocal warm-up, 4 runs (167 to 168 atoms): 261 to 892 s each on 16 vCPUs (AMD EPYC, Intel Xeon).", "HSE06 single point without a core hole, in VASP, from a semilocal warm-up, 3 runs (167 to 168 atoms): 642 to 884 s each on 16 vCPUs (AMD EPYC, Intel Xeon).", "HSE06 single point with a core hole, in VASP, from a semilocal warm-up, 7 runs (167 to 168 atoms): 630 to 1,192 s each on 16 vCPUs (AMD EPYC, Intel Xeon).", "PBEsol single points without a core hole and with each, in VASP, from a semilocal warm-up, 4 runs (167 to 168 atoms): 326 to 765 s each on 16 vCPUs (AMD EPYC).", "PBEsol single point without a core hole, in VASP, from a semilocal warm-up (168 atoms): 283 s on 16 vCPUs (AMD EPYC)."]}